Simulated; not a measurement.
{"material": "amorphous Zr₉₀Al₁₀ oxynitride with 25% N", "nominal_atomic_percent": {"Al": 3.66, "N": 15.85, "O": 47.56, "Zr": 32.93}, "how_its_cells_were_made": "The learned potential PET-MAD-S 1.6 cooled 6 melts of about 99 atoms (starting temperature 3800 to 4100 K) at 84 to 760 K/ps, with its pressure corrected to DFT's, to 45% of their starting temperature, and then to 300 K in a few ps. VASP, in r²SCAN+rVV10 without spin, then relaxed each glass's atoms and volume at 0 K. Springs kept the hot anions from pairing. So fast a quench leaves more disorder than a real glass has, and the composition may really crystallise or unmix.", "cell": "Number 4 of 6. One cell's values scatter about the glass's.", "atoms_in_the_cell": {"Al": 4, "N": 16, "O": 48, "Zr": 33}, "structure": {"method": "A learned potential's quench, last relaxed in r²SCAN+rVV10 by our DFT code.", "cubic_cell_side_angstrom": 10.756, "positions_angstrom": {"Al": [[3.65, 4.63, 0.26], [4.48, 1.34, 10.65], [4.58, 5.59, 2.67], [2.13, 2.7, 8.79]], "N": [[6.41, 1.92, 7.69], [9.06, 2.5, 4.56], [1.05, 1.37, 5.61], [6.39, 5.09, 9.55], [7.11, 2.63, 2.36], [9.11, 6.39, 9.49], [3.92, 1.56, 4.68], [0.9, 9.54, 7.73], [3.43, 1.76, 7.71], [0.75, 6.65, 7.14], [5.24, 4.96, 1.16], [6.89, 4.34, 4.55], [9.24, 4.7, 7.04], [4.74, 9.49, 3.09], [6.93, 7.88, 1.07], [9.3, 8.45, 2.35]], "O": [[1.03, 6.74, 9.65], [4.26, 8.28, 0.65], [2.15, 9.49, 10.27], [8.77, 0.11, 5.63], [6.66, 4.55, 7.03], [3.74, 7.44, 5.58], [0.36, 6.47, 1.43], [1.5, 3.76, 4.35], [3.41, 6.25, 10.33], [2.43, 4.06, 1.38], [6.27, 9.88, 7.06], [10.04, 5.27, 3.92], [0.84, 1.26, 8.48], [8.5, 7.38, 4.69], [7.08, 9.6, 4.4], [6.44, 7.18, 6.33], [8.28, 0.62, 10.27], [10.63, 0.97, 0.47], [1.82, 8.81, 2.23], [5.5, 2.68, 10.27], [7.39, 10.47, 1.99], [9.89, 8.8, 10.55], [4.43, 5.83, 7.53], [5.47, 6.8, 3.62], [1.08, 7.05, 4.32], [10.73, 3.42, 2.19], [0.67, 3.35, 9.87], [10.56, 9.08, 5.5], [2.99, 6.38, 2.42], [8.22, 5.24, 1.49], [3.01, 7.89, 8.1], [2.74, 1.59, 10.28], [6.52, 1.62, 5.06], [5.4, 10.71, 9.96], [8.84, 9.78, 8.02], [2.31, 9.53, 4.54], [3.35, 4.01, 9.38], [9.92, 0.24, 3.04], [1.68, 1.26, 2.56], [8.82, 3.56, 9.92], [4.24, 4.49, 3.96], [1.67, 4.02, 7.53], [9.08, 1.69, 7.68], [4.5, 3.64, 6.27], [6.14, 7.73, 8.89], [4.43, 0.88, 1.59], [3.72, 9.95, 7.01], [8.95, 7.45, 7.16]], "Zr": [[7.27, 8.05, 3.2], [3.27, 0.25, 3.32], [1.1, 5.23, 2.87], [10.3, 4.92, 8.79], [7.14, 0.26, 8.62], [2.53, 2.89, 5.86], [9.25, 10.27, 1.09], [3.47, 8.03, 3.61], [8.06, 9.0, 6.12], [5.54, 9.75, 1.22], [7.95, 0.73, 3.82], [9.18, 6.97, 0.81], [5.6, 6.81, 10.68], [0.2, 8.79, 3.51], [6.99, 3.84, 0.4], [7.93, 2.99, 6.35], [2.54, 5.91, 8.37], [5.22, 3.64, 8.3], [0.2, 2.06, 3.91], [1.31, 2.4, 0.97], [10.28, 8.14, 8.63], [2.43, 10.55, 8.63], [10.0, 6.23, 5.73], [2.15, 7.76, 0.44], [5.56, 2.88, 3.75], [10.51, 0.3, 6.76], [4.87, 0.9, 6.48], [1.8, 8.32, 6.3], [4.88, 8.17, 7.31], [5.34, 5.48, 5.56], [8.44, 4.07, 3.26], [7.44, 6.14, 8.08], [9.81, 1.87, 9.57]]}}, "density": {"method": "The volume that VASP's r²SCAN+rVV10 gave after the learned potential's quench.", "known_error": "It was 4% from the measured density (root mean square) in 45 oxide glasses and dense films.", "g_per_cm3": 5.49}, "thermal_conductivity": {"method": "Calculated by the harmonic theory of Allen and Feldman, in r²SCAN+rVV10 without spin, by our plane-wave PAW DFT code. That relaxed the cell's atoms again at its volume, to 0.003 eV/Å, and found its force constants by perturbation theory, at 500 eV and Γ. They were interpolated to 4×4×4 wavevectors, with the long-ranged forces of the Born charges. A mode's diffusivity sums its couplings to the others by the heat flux, and we gave that sum's delta function a Gaussian's standard deviation of 1.2 meV, which is four spacings of the lower half of the modes. The modes have Bose–Einstein statistics, and the structure is frozen at every temperature. Anharmonicity, the long free paths of sound waves, any electrons' heat and a film's interfaces are left out.", "known_error": "It usually reads low, and it failed its check on films. For about 55 bulk oxide glasses at room temperature, it gave a median 0.8 of the measured value, and 0.65 to 1.1 for eight in ten. About a quarter of those were measured as diffusivities, which we multiplied by our own heat capacities. For 19 oxide and nitride films the median was 0.8 too, but that range was 0.5 to 1.6, and it predicted the changes between one laboratory's films no better than assuming none. In–Zn and In–Ga–Zn oxides read 0.45 to 0.75, and no oxide of Hf or Zr could be checked. Other temperatures are nearly unchecked, and the cold values can be much lower still, as Si₃N₄'s was at 100 K.", "cautions": ["Some of these results are doubtful; see the notes after them."], "at_300_k_w_per_m_k": 1.06, "along_x_y_and_z_at_300_k_w_per_m_k": [0.979, 0.977, 1.22], "by_temperature_w_per_m_k": {"100 K": 0.493, "150 K": 0.71, "200 K": 0.868, "250 K": 0.98, "300 K": 1.06, "400 K": 1.16, "500 K": 1.21, "600 K": 1.24}, "notes_on_the_results": {"cautions": ["In this cell, some interpolated modes away from Γ are imaginary, and are left out."]}}, "dielectric_response": {"method": "Perturbation theory in r²SCAN+rVV10 by our DFT code, on a shifted 2×2×2 mesh, with the ions' part from the harmonic modes at Γ. One soft mode can dominate that part in a cell.", "known_error": "These weren't themselves checked against measurements. In 356 oxide cells both constants were a median 2% above those of a method in VASP, whose static constant erred by about 25% against measured oxides. That one was 1.6 to 1.8 times too high for five of nine films with much La or Zr, and only 0.4 to 0.6 of the four highest measured constants, those of Nb₂O₅, SrTa₂O₆, LaLuO₃ and a bismuth borate.", "electronic_dielectric_constant": 5.53, "static_dielectric_constant": 31.7, "mean_born_charges_e": {"Al": 3.01, "N": -3.29, "O": -2.64, "Zr": 5.07}}, "notes_on_the_results": {"remarks": ["2 of the 6 melts showed Bragg peaks at first, and ended amorphous only when cooled again, faster."]}, "run_times": ["r²SCAN+rVV10 relaxation, perturbation theory with a field and Allen–Feldman sums in our DFT code (101 atoms): 633 s on 16 vCPUs (AMD EPYC)."]}